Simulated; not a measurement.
{"material": "amorphous Si₇₆Y₁₃Al₁₁ oxide", "family": "silicate glasses and oxynitrides", "design": {"base": "Si", "second": "Al", "second_percent": 11, "third": "Y", "third_percent": 13, "fourth": null, "fourth_percent": 0, "nitrogen": 0}, "nominal_atomic_percent": {"Al": 3.82, "O": 65.28, "Si": 26.39, "Y": 4.51}, "method": "One cell of this glass, which learned potentials quenched from the melt and DFT then relaxed. One cell's values scatter about the glass's. Springs kept the hot anions from pairing. So fast a quench leaves more disorder than a real glass has, and the composition may really crystallise or unmix. VASP then calculated the cells in r²SCAN+rVV10 at one k-point, without spin. A cell counts as relaxed if no force is over 0.15 eV/Å. A learned potential proposes how the ions follow a strain or a field, and directions in which it slides are pinned. That can leave one cell's modulus a fifth too high. The moduli are Voigt's averages, an upper bound. Neighbours are counted within 1.32 times the cation's usual distance to its three nearest anions, and their means are over the cations. The mean bond length averages each kind of bond's median. The formation energy is from the elements' crystals and molecules, whose runs had their own cutoff and k-meshes, with no correction. The electrons' responses are plain r²SCAN's. The spectrum is of independent electrons on a finer mesh, with the empty bands raised by HSE06's shift. Tauc's line is fitted where α is 30,000 to 200,000 per cm, and no gap is given where it ends well below the cells' lowest transitions. The index is at 633 nm, from ε∞ in a finite field, with that spectrum's dispersion.", "check_against_measurements": {"summary": "Against measurements on dense films and bulk glasses of oxides and oxynitrides, this method's mean error, and its root-mean-square error in a change, were: density 1% low and 5% (45 cases); Young's modulus 18% low and 21% (29 cases); index 1% high and 3% (34 cases); dielectric constant κ 3% low and 37% (76 cases); Tauc gap 13% low and 23% (31 cases, and 1 with no value). Over amorphous materials of all sorts, they were 1% high and 2% for 50 bond lengths, and 1% high and 13% for 53 coordination numbers. No formation energy or thermal conductivity was compared.", "properties": {"density": {"bar": "met", "least_change_taken_as_resolved": "12%"}, "Young's modulus": {"bar": "missed, with an error in a change of 21% (23% among films), against a bar of 11% and 64% for predicting no change", "least_change_taken_as_resolved": "26%"}, "refractive index": {"bar": "missed, with an error in a change of 4.1% among films, against a bar of 3.5% and 19% for predicting no change", "least_change_taken_as_resolved": "7%"}, "dielectric constant κ": {"bar": "missed, with an error in a change of 37% (45% among films), against a bar of 15% and 90% for predicting no change", "least_change_taken_as_resolved": "45%"}, "Tauc gap": {"bar": "missed, with an error in a change of 23%, against a bar of 9% and 39% for predicting no change", "least_change_taken_as_resolved": "26%"}, "mean bond length": {"bar": "missed, with an error in a change of 2.7% among films, against a bar of 2% and 22% for predicting no change", "least_change_taken_as_resolved": "4%"}, "mean coordination number": {"bar": "missed, with an error in a change of 13% (15% among films), against a bar of 10% and 69% for predicting no change", "least_change_taken_as_resolved": "17%"}}}, "atoms_in_the_cell": {"Al": 4, "O": 64, "Si": 26, "Y": 4}, "density_g_per_cm3": 2.7, "youngs_modulus_gpa": 71.126, "mean_coordination": 4.265, "mean_bond_length_angstrom": 1.757, "formation_energy_ev_per_atom": -3.072, "static_dielectric_constant": 5.878, "refractive_index": 1.555, "tauc_gap_ev": 6.783, "bulk_modulus_gpa": 46.785, "shear_modulus_gpa": 28.528, "electronic_dielectric_constant": 2.388, "hse06_gap_between_levels_at_gamma_ev": 5.764, "failures": [], "structure_from_the_learned_potential": {"cubic_cell_side_angstrom": 11.11, "positions_angstrom": {"Al": [[7.025, 3.429, 7.777], [2.867, 9.803, 10.107], [3.645, 4.545, 0.113], [1.229, 6.929, 3.514]], "O": [[2.354, 5.621, 10.655], [1.928, 9.111, 5.972], [4.135, 9.705, 4.694], [2.726, 2.012, 8.581], [1.251, 3.041, 1.758], [4.109, 0.933, 6.392], [6.511, 2.908, 0.908], [4.183, 6.817, 0.937], [0.282, 4.554, 6.986], [2.512, 9.913, 8.416], [6.419, 7.315, 2.872], [2.304, 6.857, 7.952], [9.753, 6.686, 0.046], [7.89, 4.703, 7.11], [7.244, 8.722, 0.862], [8.254, 3.426, 2.803], [1.601, 0.608, 6.624], [3.326, 1.45, 2.561], [3.609, 4.153, 1.875], [4.676, 9.679, 10.221], [9.414, 9.245, 10.58], [8.483, 8.815, 3.218], [7.395, 1.708, 7.524], [10.159, 9.287, 5.123], [7.69, 5.179, 0.087], [10.293, 3.766, 4.564], [4.196, 7.609, 6.324], [5.369, 0.565, 8.511], [5.253, 4.835, 10.644], [6.222, 4.87, 2.571], [1.918, 6.502, 1.95], [7.447, 5.657, 4.673], [4.813, 7.082, 8.895], [9.716, 6.101, 5.768], [2.275, 0.299, 10.636], [0.001, 9.991, 7.5], [4.186, 5.124, 7.406], [7.018, 3.327, 9.461], [6.12, 10.079, 2.817], [10.172, 4.158, 0.664], [3.196, 2.726, 0.01], [8.73, 5.945, 2.308], [2.842, 3.098, 6.249], [7.901, 7.581, 9.325], [10.534, 7.342, 8.83], [9.629, 1.38, 3.406], [8.716, 9.26, 7.441], [10.453, 1.467, 0.957], [5.444, 2.978, 6.915], [7.375, 7.202, 6.711], [0.797, 2.652, 10.298], [10.59, 10.311, 2.619], [6.455, 0.48, 5.769], [7.15, 10.623, 10.154], [6.242, 9.236, 8.129], [2.26, 8.378, 10.979], [8.496, 11.031, 1.281], [0.953, 5.617, 4.587], [5.934, 2.232, 3.445], [9.257, 0.308, 6.181], [8.164, 2.472, 5.219], [2.822, 7.501, 4.117], [10.955, 7.823, 3.135], [4.444, 4.645, 4.817]], "Si": [[10.066, 9.051, 3.527], [8.116, 9.961, 0.14], [5.811, 10.325, 9.271], [9.142, 5.425, 0.821], [9.809, 0.493, 2.069], [7.025, 8.848, 2.537], [2.215, 1.786, 10.094], [3.86, 6.726, 7.651], [2.85, 2.693, 1.765], [2.748, 1.656, 6.978], [9.843, 9.946, 6.541], [4.184, 4.026, 6.239], [7.52, 8.302, 7.854], [9.16, 2.807, 3.997], [5.598, 1.221, 7.034], [3.3, 8.536, 5.313], [7.937, 1.161, 6.086], [6.624, 3.976, 10.82], [10.927, 4.982, 5.515], [0.076, 2.862, 0.657], [8.156, 5.909, 6.109], [9.491, 7.74, 9.933], [1.572, 10.14, 7.16], [6.649, 3.232, 2.504], [7.335, 5.954, 3.124], [2.577, 6.974, 0.551]], "Y": [[0.808, 5.72, 8.69], [4.838, 0.37, 3.837], [5.819, 7.189, 10.631], [4.131, 5.93, 3.159]]}}, "structure_relaxed_by_dft": {"cubic_cell_side_angstrom": 11.09, "positions_angstrom": {"Al": [[7.015, 3.418, 7.758], [2.858, 9.794, 10.104], [3.637, 4.56, 0.125], [1.224, 6.912, 3.514]], "O": [[2.323, 5.605, 10.638], [1.927, 9.068, 5.983], [4.128, 9.695, 4.705], [2.728, 2.01, 8.558], [1.241, 3.04, 1.747], [4.104, 0.93, 6.373], [6.498, 2.888, 0.911], [4.159, 6.76, 0.918], [0.288, 4.533, 6.988], [2.523, 9.909, 8.41], [6.397, 7.304, 2.854], [2.327, 6.843, 7.976], [9.738, 6.678, 0.024], [7.867, 4.705, 7.101], [7.248, 8.698, 0.857], [8.24, 3.426, 2.8], [1.601, 0.596, 6.598], [3.302, 1.438, 2.554], [3.601, 4.146, 1.881], [4.659, 9.66, 10.223], [9.414, 9.241, 10.556], [8.454, 8.812, 3.233], [7.379, 1.695, 7.514], [10.138, 9.272, 5.125], [7.669, 5.171, 0.082], [10.283, 3.759, 4.563], [4.198, 7.574, 6.309], [5.344, 0.576, 8.508], [5.241, 4.81, 10.618], [6.206, 4.86, 2.556], [1.896, 6.49, 1.948], [7.438, 5.651, 4.658], [4.855, 7.063, 8.875], [9.705, 6.088, 5.765], [2.269, 0.308, 10.63], [0.005, 9.971, 7.506], [4.198, 5.104, 7.398], [7.023, 3.307, 9.441], [6.092, 10.067, 2.785], [10.146, 4.153, 0.65], [3.188, 2.734, 0.008], [8.711, 5.949, 2.291], [2.836, 3.095, 6.227], [7.881, 7.584, 9.306], [10.508, 7.338, 8.782], [9.611, 1.378, 3.398], [8.685, 9.268, 7.436], [10.437, 1.459, 0.941], [5.439, 2.967, 6.893], [7.36, 7.207, 6.685], [0.794, 2.654, 10.263], [10.574, 10.285, 2.613], [6.453, 0.46, 5.758], [7.134, 10.6, 10.129], [6.209, 9.237, 8.103], [2.244, 8.371, 10.966], [8.475, 11.014, 1.281], [0.969, 5.606, 4.595], [5.919, 2.232, 3.459], [9.262, 0.323, 6.171], [8.146, 2.475, 5.216], [2.817, 7.493, 4.103], [10.918, 7.792, 3.149], [4.46, 4.635, 4.805]], "Si": [[10.043, 9.034, 3.53], [8.107, 9.947, 0.132], [5.782, 10.31, 9.261], [9.124, 5.422, 0.807], [9.795, 0.492, 2.061], [7.008, 8.835, 2.527], [2.213, 1.79, 10.071], [3.879, 6.705, 7.65], [2.839, 2.689, 1.757], [2.743, 1.652, 6.956], [9.829, 9.935, 6.543], [4.189, 4.011, 6.225], [7.488, 8.303, 7.836], [9.147, 2.804, 3.995], [5.592, 1.21, 7.023], [3.301, 8.511, 5.31], [7.928, 1.154, 6.075], [6.611, 3.953, 10.797], [10.916, 4.969, 5.516], [0.071, 2.86, 0.641], [8.141, 5.908, 6.096], [9.477, 7.74, 9.896], [1.576, 10.115, 7.157], [6.634, 3.223, 2.505], [7.318, 5.944, 3.111], [2.549, 6.96, 0.547]], "Y": [[0.805, 5.712, 8.682], [4.815, 0.371, 3.81], [5.829, 7.157, 10.634], [4.124, 5.92, 3.16]]}}, "run_times": ["melt and quench on the learned potential PET-MAD-S 1.6 (with VASP's single points, to correct its pressure), 6 runs (98 atoms): 6,887 to 7,353 s each on 4 vCPUs (AMD EPYC).", "r²SCAN+rVV10 relaxation in VASP, 6 runs (98 atoms): 366 to 889 s each on 16 vCPUs (AMD EPYC).", "r²SCAN response to a field in VASP, 4 runs (98 atoms): 1,442 to 2,403 s each on 16 vCPUs (AMD EPYC).", "r²SCAN+rVV10 force constants in VASP, 4 runs (98 atoms): 547 to 620 s each on 16 vCPUs (AMD EPYC, Intel Xeon).", "r²SCAN+rVV10 elastic constants in VASP, 6 runs (98 atoms): 605 to 1,158 s each on 16 vCPUs (AMD EPYC, Intel Xeon).", "HSE06 levels in VASP, 4 runs (98 atoms): 121 to 241 s each on 16 vCPUs (AMD EPYC).", "r²SCAN optical spectrum in VASP, 4 runs (98 atoms): 551 to 676 s each on 16 vCPUs (AMD EPYC).", "r²SCAN response to a field in VASP (again, by damped steps, as the Born charges had missed their sum rule) (98 atoms): 1,093 s on 16 vCPUs (Intel Xeon)."]}